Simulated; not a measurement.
{"formula": "Sc4RhCu2Zn", "space_group": "R-3m", "property": "electric field gradients and quadrupole couplings", "method": {"name": "r²SCAN", "program": "dft", "known_error": "In our tests on 74 crystals, 83 quadrupole couplings of various elements lay typically 10% from the measured ones, and within 25% four times in five, though small ones can be far off."}, "notes": ["The gradients are for atoms at rest. Vzz is the tensor's principal value of largest size. A coupling is the size of eQVzz/h, for the isotope's tabulated quadrupole moment Q (Stone, IAEA, INDC(NDS)-0833, 2021). A site's number counts its element's sites in the structure's order."], "caution": "Some of these results are doubtful; see the notes after them.", "structure": {"cell": {"a": 4.603, "c": 22.548}, "sites": [["Sc", "6c", 0, 0, 0.1218], ["Sc", "6c", 0, 0, 0.3724], ["Rh", "3a", 0, 0, 0], ["Cu", "6c", 0, 0, 0.2471], ["Zn", "3b", 0, 0, 0.5]], "relaxed_in": "r²SCAN", "starting_structure": "a calculated one from the Alexandria database"}, "values": {"sites": {"Sc1": {"Vzz_1e21_V_per_m2": -0.77, "asymmetry": 0.0, "isotope": "45Sc", "quadrupole_coupling_size_MHz": 4.08, "highest_NQR_line_MHz": 0.875}, "Sc2": {"Vzz_1e21_V_per_m2": 0.58, "asymmetry": 0.0, "isotope": "45Sc", "quadrupole_coupling_size_MHz": 3.06, "highest_NQR_line_MHz": 0.656}, "Rh": {"Vzz_1e21_V_per_m2": 0.79, "asymmetry": 0.0}, "Cu": {"Vzz_1e21_V_per_m2": -0.05, "asymmetry": 0.0, "Vzz_axis": "along c (towards a neighbouring Sc)", "isotope": "63Cu", "quadrupole_coupling_size_MHz": 0.25, "highest_NQR_line_MHz": 0.125}, "Zn": {"Vzz_1e21_V_per_m2": -1.02, "asymmetry": 0.0, "isotope": "67Zn", "quadrupole_coupling_size_MHz": 3.01, "highest_NQR_line_MHz": 0.903}}}, "ground_state": {"method": "r²SCAN", "program": "dft", "energy_above_hull_meV_per_atom": 2, "magnetic_order": "none"}, "notes_on_the_results": {"notes": ["At Cu, a coarser mesh of k-points changes the gradient by 24%.", "By Löwdin's projections, Cu's d orbitals hold 9.70 electrons, and dxy + dx²−y² − (dxz + dyz)/2 − dz² is 0.00, with z along the axis of Vzz. These counts move charge from anions to cations, so they compare only between sites with like neighbours, and to about 0.03 electron. A positive imbalance makes Vzz more positive, but uneven p orbitals, which aren't counted, often outweigh it.", "At Sc1, Sc2, Rh and Zn, a coarser mesh of k-points may change the gradient by up to a quarter, or by 0.04 × 10²¹ V/m² where it is small."]}, "run_times": {"this_property": ["r²SCAN single point with electric field gradients (8 atoms, 2,916 k-points): 15 s on 16 vCPUs (AMD EPYC).", "r²SCAN single point with electric field gradients (8 atoms, 1,372 k-points): 26 s on 4 vCPUs (AMD EPYC).", "r²SCAN single point (8 atoms, 864 k-points): 27 s on 4 vCPUs (AMD EPYC).", "Together these used 7.5 vCPU-minutes."]}}